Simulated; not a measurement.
{"formula": "ScZr4S8", "space_group": "R-3m", "property": "relaxed structure and formation energy", "method": {"name": "r²SCAN", "program": "dft", "known_error": "On compounds other than oxides and halides in our tests, it missed measured formation enthalpies by 0.06 eV per atom and volumes by 1.6% on average. Its competing phases and elements may have used one too. Put on one zero, their energies agreed within 0.13 meV per atom in nine of ten, but about one magnetic run in fifty ended in another state."}, "notes": ["A learned potential took the relaxation's first steps, and DFT finished it. No distortion of lower symmetry was looked for, except any that an order of spins or orbitals brings, so the crystal may be unstable against one.", "The hull is built from a list of measured and predicted phases of these elements, in the same method. Most of those were relaxed by a learned potential and then loosely by DFT, which in a few left the potential's cell as it was.", "In our tests the cohesive energies of 22 transition metals missed by 0.4 eV per atom on average, and a compound carries its elements' errors in proportion.", "The states at the Fermi level are averaged over about 0.1 eV.", "A label such as Zr1 counts that element's sites, in the structure's order.", "The formation energy is relative to hcp Sc (ferromagnetic in r²SCAN, unlike the real metal; the moments lower that metal by about 40 meV per Sc atom), ω-Zr (lower in r²SCAN than its usual form) and orthorhombic S₈.", "Our list of phases has no other structure of this formula, so none was compared."], "values": {"formation_energy_eV_per_atom": -1.911, "energy_above_hull_meV_per_atom": 6, "cohesive_energy_eV_per_atom": 5.79, "band_gap_eV": 0.0, "states_at_fermi_level_per_eV_per_atom": 0.34, "unenhanced_sommerfeld_coefficient_mJ_per_K2_per_mol_of_atoms": 0.79, "density_g_per_cm3": 3.99, "volume_Å3_per_atom": 21.35, "magnetic_order": "none", "dimensions_of_bonding": 3, "is_polar": false, "nearest_neighbours_Å": {"Zr–S": 2.55, "Sc–S": 2.58}, "neighbours": {"Sc": "6 S at 2.58 Å [ScS₆ octahedron]", "Zr1": "6 S at 2.59 Å [ZrS₆ octahedron]", "Zr2": "6 S (2 at 2.55 and 4 at 2.60 Å) [ZrS₆ octahedron]", "S1": "3 Zr at 2.55 Å", "S2": "1 Sc at 2.58 Å and 3 Zr (1 at 2.59 and 2 at 2.60 Å)"}, "shortest_distances_of_other_pairs_Å": {"Zr–Zr": 3.63, "Sc–Zr": 3.69}, "lowest_mixture_of_other_formulas": [{"formula": "Zr5S8", "space_group": "R-3m", "share_of_atoms": 0.75, "formation_energy_eV_per_atom": -1.854, "structure_is_by_analogy": true}, {"formula": "Sc2S3", "space_group": "Fddd", "share_of_atoms": 0.192, "formation_energy_eV_per_atom": -2.197, "structure_is_from": "the Materials Project"}, {"formula": "ZrS2", "space_group": "P-3m1", "share_of_atoms": 0.058, "formation_energy_eV_per_atom": -1.793, "structure_is_from": "the Materials Project"}], "energy_above_that_mixture_meV_per_atom": 6}, "structure": {"cell": {"a": 7.264, "c": 18.217}, "sites": [["Sc", "3a", 0, 0, 0], ["Zr", "3b", 0, 0, 0.5], ["Zr", "9d", 0.5, 0, 0.5], ["S", "6c", 0, 0, 0.2466], ["S", "18h", 0.1662, 0.8338, 0.5843]], "relaxed_in": "r²SCAN", "before_relaxation": {"source": "a calculated one from the Alexandria database", "space_group": "R-3m", "cell": {"a": 7.256, "c": 18.369}, "sites": [["Sc", "3a", 0, 0, 0], ["Zr", "3b", 0, 0, 0.5], ["Zr", "9d", 0.5, 0, 0.5], ["S", "6c", 0, 0, 0.2471], ["S", "18h", 0.1657, 0.8343, 0.5849]]}}, "notes_on_the_results": {"notes": ["Through its 6 S, Sc shares edges with 6 Zr, and corners with 6 Zr. Through its 6 S, Zr1 shares edges with 6 Zr, and corners with 6 Sc. Through its 6 S, Zr2 shares edges with 2 Sc and 6 Zr.", "The relaxed crystal is itself among the listed phases, one from Alexandria.", "No lower state came from starting with parallel or opposed spins."]}, "run_times": {"relaxation_and_ground_state": ["The learned potential PET-MAD, first guess at the structure, which DFT may not use (13 atoms): 14 s on 4 vCPUs (AMD EPYC).", "r²SCAN single point, 8 runs (13 atoms): from 9 s (5×5×5 k-mesh, light settings) to 18 s (7×7×7 k-mesh) on 4 vCPUs (AMD EPYC), summing to 1.7 min.", "r²SCAN single point, 4 runs (spin-polarised, light settings): from 9 s (13 atoms, 5×5×5 k-mesh) to 14 s (26 atoms, 64 k-points) on 16 vCPUs (AMD EPYC), summing to 44 s.", "r²SCAN relaxation (13 atoms, 5×5×5 k-mesh, 5 steps): 10 s on 16 vCPUs (AMD EPYC).", "r²SCAN single point with band energies (13 atoms, 196 k-points, bands at 101 k-points): 14 s on 16 vCPUs (AMD EPYC).", "Together these used 26 vCPU-minutes."]}}